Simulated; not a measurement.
{"formula": "Bi4Ti3O12", "space_group": "Aea2", "property": "Seebeck coefficient against doping and temperature", "of": {"carriers": "electrons"}, "method": {"name": "Boltzmann equation at a constant relaxation time, on HSE06's bands with spin–orbit coupling, as our own script fitted them to its levels and r²SCAN's", "program": "The DFT code and BoltzTraP2 26.3.1", "known_error": "In our only tests with gaps over 1 eV in r²SCAN, on three oxides and TiCoSb, whose gaps reach 2.2 eV, it fell short of all 14 measured coefficients, typically by a third."}, "notes": ["BoltzTraP2 interpolated the bands from 150 k-points that symmetry leaves distinct, and misses further points near the edges by about 3 meV.", "Each mass is that of one parabolic band with as many electrons and the same conductivity or Seebeck coefficient.", "The values without an axis are for grains of all orientations side by side.", "While one sign of carrier conducts, the coefficient depends on how the relaxation time changes with energy, and not on its length. The second set of values has scattering in proportion to the density of states, which in doped crystals missed measurements by more, nearly always falling short, and sometimes had the wrong sign.", "Doping only moves the Fermi level in the static crystal's bands, which is crude at 10²¹ per cm³. Phonon drag and polarons are left out, and whether the crystal can be so doped or so heated isn't calculated.", "The remaining notes are on the crystal's structure and ground state.", "With spin–orbit coupling a gap in r²SCAN is usually too narrow, so it needn't be nearer the real one than the gap without."], "caution": "The crystal's structure or ground state is in some doubt; see the notes after the results.", "values": {"net_doping_per_cm3": [1e+18, 1e+19, 1e+20, 1e+21], "seebeck_coefficient_microvolt_per_K": {"300 K": [-478, -282, -103, -14], "600 K": [-568, -371, -187, -41], "900 K": [-624, -427, -235, -72]}, "seebeck_coefficient_with_scattering_by_density_of_states_microvolt_per_K": {"300 K": [-446, -250, -65, 17], "600 K": [-523, -326, -143, 10], "900 K": [-574, -376, -187, -12]}, "seebeck_coefficient_by_axis_microvolt_per_K": {"a": {"300 K": [-498, -300, -113, -14], "600 K": [-583, -386, -198, -39], "900 K": [-635, -437, -243, -68]}, "b": {"300 K": [-424, -229, -56, -14], "600 K": [-507, -310, -131, -34], "900 K": [-568, -371, -186, -62]}, "c": {"300 K": [-478, -280, -101, -13], "600 K": [-564, -367, -183, -43], "900 K": [-621, -424, -233, -77]}}, "conductivity_over_relaxation_time_1e18_per_ohm_m_s": {"300 K": [0.025, 0.25, 2.3, 22], "600 K": [0.024, 0.23, 2.3, 20], "900 K": [0.022, 0.22, 2.2, 17]}, "conductivity_over_relaxation_time_by_axis_1e18_per_ohm_m_s": {"a": {"300 K": [0.031, 0.31, 3.3, 37], "600 K": [0.033, 0.33, 3.4, 33], "900 K": [0.033, 0.33, 3.3, 27]}, "b": {"300 K": [0.011, 0.1, 0.6, 2.2], "600 K": [0.0064, 0.062, 0.46, 2.2], "900 K": [0.0045, 0.045, 0.38, 1.9]}, "c": {"300 K": [0.034, 0.34, 3.1, 27], "600 K": [0.031, 0.31, 3.0, 25], "900 K": [0.029, 0.29, 2.8, 21]}}, "fermi_level_above_the_conduction_band_bottom_eV": {"300 K": [-0.08, -0.02, 0.07, 0.38], "600 K": [-0.22, -0.1, 0.05, 0.35], "900 K": [-0.38, -0.2, 0.0, 0.31]}, "conductivity_mass_in_electron_masses": {"300 K": [1.1, 1.1, 1.2, 1.3], "600 K": [1.2, 1.2, 1.2, 1.4], "900 K": [1.3, 1.3, 1.3, 1.7]}, "seebeck_mass_in_electron_masses": {"300 K": [0.89, 0.88, 0.8, 0.46], "600 K": [0.89, 0.89, 0.92, 0.68], "900 K": [0.92, 0.92, 0.93, 0.82]}, "highest_power_factor_over_relaxation_time_1e10_W_per_m_K2_s": {"300 K": 3.7, "600 K": 9.5, "900 K": 15}, "doping_at_that_power_factor_per_cm3": {"300 K": 4e+20, "600 K": 3e+20, "900 K": 3e+20}, "seebeck_coefficient_at_that_power_factor_microvolt_per_K": {"300 K": -66, "600 K": -116, "900 K": -152}, "with_a_coefficient_of_at_least_100_microvolt_per_K": {"highest_power_factor_over_relaxation_time_1e10_W_per_m_K2_s": {"300 K": 2.8}, "doping_at_that_power_factor_per_cm3": {"300 K": 4e+19}, "seebeck_coefficient_at_that_power_factor_microvolt_per_K": {"300 K": -158}}, "gap_of_these_bands_eV": 3.42}, "structure": {"cell": {"a": 5.425, "b": 33.003, "c": 5.478}, "sites": [["Bi", "8b", 0.0006, 0.0662, 0], ["Bi", "8b", 0.023, 0.2114, 0.0219], ["Ti", "4a", 0, 0, 0.4551], ["Ti", "8b", 0.002, 0.3723, 0.9498], ["O", "8b", 0.0578, 0.1801, 0.4408], ["O", "8b", 0.0701, 0.4416, 0.9042], ["O", "8b", 0.2059, 0.3766, 0.6389], ["O", "8b", 0.2272, 0.11, 0.7009], ["O", "8b", 0.2387, 0.2501, 0.7443], ["O", "8b", 0.2454, 0.0092, 0.1687]], "relaxed_in": "r²SCAN", "starting_structure": "a calculated one from the Materials Project"}, "ground_state": {"method": "r²SCAN", "program": "dft", "energy_above_hull_meV_per_atom": 0, "magnetic_order": "none"}, "notes_on_the_results": {"notes": ["The bands are r²SCAN's, corrected by a fit to HSE06's own levels at 46 k-points. Near the edges the fit misses a point that is left out of it by about 12 meV, on average.", "The bands have a gap of 3.42 eV, against a gap of 2.70 eV in r²SCAN with spin–orbit coupling.", "Within 0.3 eV of their bottom, the conduction bands have minima at a point near k = (0, 0.47, 0) (2 valleys, in one spin–orbit branch), at the zone-boundary point k = (0, 1, 0) (one valley, in one spin–orbit branch, 0.04 eV higher), at Γ (one valley, in one spin–orbit branch, 0.04 eV higher), at a point near k = (0, 0.31, 0) (2 valleys, in one spin–orbit branch, 0.15 eV higher) and further off at other points. Here k is in the reciprocal axes of the conventional cell. Near the valence band's top the fit misses one of HSE06's own levels by 35 meV. Near the conduction band's bottom the fit misses one of HSE06's own levels by 52 meV, so a valley there may be only the fit's, and the electrons' masses and coefficients may be well off. Valleys with a barrier of under 15 meV between them count as one. Where the coupling parts the spins, a valley that is named for a point may lie beside it.", "The highest power factor is sought among the dopings of 10¹⁷ to 10²¹ per cm³ that give the coefficient the carriers' own sign, and leave the Fermi level within 0.5 eV of the gap. At 300 K its coefficient is under 100 μV/K in size, so the carriers' own conduction of heat would leave a poor thermoelectric.", "The remaining notes are on the crystal's structure and ground state.", "The ground state's band edges weren't searched for again with spin–orbit coupling, so its gap with that may be too wide.", "Without spin–orbit coupling, a wide gap in r²SCAN of an oxide of Bi is typically within about 10% of the measured edge of absorption."]}, "run_times": {"this_property": ["r²SCAN+SOC single point with band energies, 8 runs (38 atoms, 36 k-points): from 57 s (bands at 4 k-points) to 2.3 min (bands at 44 k-points) on 16 vCPUs (AMD EPYC), summing to 14 min.", "Gaussian-process model of a hybrid's correction to the bands, 4 runs: 2 to 4 s each on 4 vCPUs (Intel Xeon), summing to 11 s.", "HSE06+SOC single point with band energies, 7 runs (38 atoms, 9 k-points, bands at 6 k-points, light settings): 3.6 to 5.7 min each on 32 vCPUs (AMD EPYC), summing to 31 min.", "BoltzTraP2, band interpolation and Boltzmann transport (38 atoms, 50 bands, 150 irreducible k-points): 9 s on 4 vCPUs (Intel Xeon).", "BoltzTraP2, band interpolation and search for valleys (38 atoms, 50 bands, 150 irreducible k-points): 4 s on 4 vCPUs (Intel Xeon).", "Together these used 21 vCPU-hours."]}}